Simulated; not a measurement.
{"material": "monolayer MoS₂ on Ti(11-20)", "family": "contacts to monolayer semiconductors", "design": {"channel": "MoS2", "contact": "Ti", "face": "(11-20)"}, "system": "monolayer MoS₂ on Ti(11-20)", "channel": "MoS₂", "contact": "Ti", "contact_structure": "hcp", "contact_face": "(11-20)", "method": "One unstrained sheet on a slab of the contact, relaxed in r²SCAN+rVV10 by our DFT code, with 0.1 eV of Gaussian smearing, from a structure that the learned potential PET-MAD had chosen and relaxed. The free sheet's HSE06 band edges, with spin–orbit shifts from r²SCAN in VASP, are placed by the electrostatic potential at the sheet's innermost atoms. The values are the cells' weighted mean.", "check_against_measurements": {"summary": "Against published spectra of 18 monolayers on clean conductors (such as those of Bruix et al.), hole barriers were 0.20 eV off (root mean square, and 0.64 at worst), and the change from one channel to another 0.13 eV off, while three monolayer transistors' electron barriers (Xing et al. and Liu et al.) were 0.16 to 0.63 eV under the calculated ones. The change from one contact to another is much less sure: in those spectra it was 0.23 eV off, no better than predicting no change (0.20), and in devices, mostly of thicker flakes that were calculated as one sheet, it was 0.34 eV off against 0.42, a gain that rests on one laboratory's series, with only 5 of 14 large calculated changes measured at half their size or more. One more measured contact gave no result, as its relaxation didn't settle. A later comparison, with one spectrum each of MoSSe, WSSe, PtTe₂, phosphorene, arsenene and PbI₂ (such as that of Sakano et al.), was worse: their hole barriers were 0.38 eV off (0.73 for phosphorene), and a change of channel 0.41 eV, against 0.73 for predicting none. Beyond those, only the dichalcogenides of Mo and W, PtSe₂, InSe and GaSe were compared. The other properties, the metallic compounds and most of the other contacts weren't.", "properties": {"electron barrier": {"bar": "missed, with an error of 0.23 eV in a change of contact in spectra, against 0.20 for predicting no change, though it met the bar in devices and, over all the spectra, for a change of channel", "least_change_taken_as_resolved": "0.45 eV"}, "hole barrier": {"bar": "missed, with an error of 0.23 eV in a change of contact in spectra, against 0.20 for predicting no change, though it met the bar in devices and, over all the spectra, for a change of channel", "least_change_taken_as_resolved": "0.45 eV"}}, "failed": {"a barrier's change between two contacts, against spectra": "an error in a change of 0.23 eV, against a bar of 0.40 and 0.20 for predicting no change, though it beat that against devices"}}, "limits": "This is an ideal, clean and static contact to an undoped sheet, unlike a metal that is evaporated straight onto one. The free sheet's edges are moved rigidly, which leaves out the contact's screening of the gap and the mixing of their states. Barriers read from transistors can be far lower. Only pure Fe, Co and Ni have spin, and no charge density wave is looked for, though a contact's free top layer can relax into one. The sheet can shift one thin slab's work function by up to about 0.3 eV.", "caution": "Some of these results are doubtful; see the notes after them.", "definitions": "The electron barrier is the sheet's conduction edge less the Fermi level, and the hole barrier the Fermi level less its valence edge. The spacing is between the two facing planes of atoms. The work of separation parts the two without letting either relax.", "free_sheet": {"structure": "2H", "lattice_A": [3.172, 3.172], "ionisation_energy_eV": 6.305, "electron_affinity_eV": 4.228}, "values": {"electron_barrier_eV": 1.151, "hole_barrier_eV": 0.926, "work_function_of_slab_underside_eV": 3.286, "vacuum_level_change_on_adding_sheet_eV": 1.944, "rigid_work_of_separation_J_per_m2": 5.178, "spacing_between_outer_planes_A": 1.647}, "cells": [{"contact_thickness": "6 planes", "contact_strains": [0.0075, -0.0165], "area_A2": 139.44, "weight": 0.5, "values": {"electron_barrier_eV": 1.157, "hole_barrier_eV": 0.921, "work_function_of_slab_underside_eV": 3.279, "vacuum_level_change_on_adding_sheet_eV": 1.932, "rigid_work_of_separation_J_per_m2": 5.095, "spacing_between_outer_planes_A": 1.56}, "largest_force_eV_per_A": 0.019, "structure_from_learned_potential": {"cell_A": [[-9.517, 5.495, 0.0], [-11.103, -8.242, 0.0], [0.0, 0.0, 26.666]], "symbols": ["Mo", "S", "S", "Mo", "S", "S", "Mo", "S", "S", "Mo", "S", "S", "Mo", "S", "S", "Mo", "S", "S", "Mo", "S", "S", "Mo", "S", "S", "Mo", "S", "S", "Mo", "S", "S", "Mo", "S", "S", "Mo", "S", "S", "Mo", "S", "S", "Mo", "S", "S", "Mo", "S", "S", "Mo", "S", "S", "Ti", "Ti", "Ti", "Ti", "Ti", "Ti", "Ti", "Ti", "Ti", "Ti", "Ti", "Ti", "Ti", "Ti", "Ti", "Ti", "Ti", "Ti", "Ti", "Ti", "Ti", "Ti", "Ti", "Ti", "Ti", "Ti", "Ti", "Ti", "Ti", "Ti", "Ti", "Ti", "Ti", "Ti", "Ti", "Ti", "Ti", "Ti", "Ti", "Ti", "Ti", "Ti", "Ti", "Ti", "Ti", "Ti", "Ti", "Ti", "Ti", "Ti", "Ti", "Ti", "Ti", "Ti", "Ti", "Ti", "Ti", "Ti", "Ti", "Ti", "Ti", "Ti", "Ti", "Ti", "Ti", "Ti", "Ti", "Ti", "Ti", "Ti", "Ti", "Ti"], "positions_A": [[-27.284, -2.518, 17.848], [-27.338, -0.677, 19.393], [-27.149, -0.643, 16.288], [-22.47, -5.167, 17.824], [-22.516, -3.435, 19.459], [-22.504, -3.312, 16.27], [-24.089, -2.482, 17.943], [-24.073, -0.684, 19.55], [-24.059, -0.626, 16.428], [-25.635, 0.296, 18.007], [-25.637, 2.138, 19.544], [-25.658, 2.146, 16.541], [-19.39, -5.232, 17.823], [-19.377, -3.486, 19.468], [-19.283, -3.321, 16.188], [-20.918, -2.513, 17.963], [-20.967, -0.741, 19.561], [-20.736, -0.392, 15.012], [-22.481, 0.224, 18.05], [-22.512, 2.035, 19.565], [-22.877, 2.167, 15.149], [-17.79, -2.464, 18.028], [-17.735, -0.666, 19.666], [-17.875, -0.563, 16.635], [-19.368, 0.331, 18.215], [-19.295, 2.226, 19.651], [-19.452, 2.021, 16.508], [-20.938, 2.963, 18.095], [-20.987, 4.962, 19.42], [-21.055, 4.611, 16.335], [-14.476, -2.499, 18.006], [-14.528, -0.618, 19.427], [-15.678, -0.918, 14.786], [-16.215, 0.369, 18.089], [-16.207, 2.207, 19.562], [-16.191, 2.05, 16.362], [-17.775, 3.063, 17.943], [-17.829, 4.947, 19.369], [-17.801, 4.917, 16.139], [-13.066, 0.23, 17.792], [-12.998, 2.104, 19.265], [-13.24, 1.355, 15.287], [-14.68, 3.042, 17.934], [-14.626, 4.864, 19.449], [-14.503, 4.706, 16.158], [-9.913, 0.32, 17.804], [-9.848, 2.102, 19.346], [-9.922, 2.203, 15.999], [-10.102, 0.257, 14.63], [-5.064, 1.013, 14.579], [-0.358, 0.058, 14.511], [-15.626, -3.232, 14.178], [-11.016, -3.58, 14.333], [-5.854, -4.122, 14.197], [-8.347, -2.404, 14.675], [-3.282, -1.846, 14.732], [-7.969, 2.965, 14.606], [-13.6, -5.584, 14.355], [-8.89, -5.865, 14.204], [-13.213, -1.01, 14.555], [-12.56, 1.214, 12.896], [-7.682, 0.645, 12.942], [-2.651, 0.179, 12.801], [-18.306, -3.007, 12.851], [-13.114, -3.365, 12.644], [-8.008, -3.848, 12.544], [-11.064, -1.305, 12.645], [-5.867, -1.626, 12.982], [-10.415, 3.195, 12.98], [-5.624, 2.825, 12.694], [-11.601, -5.934, 12.599], [-16.195, -0.872, 12.526], [-5.552, -4.121, 11.327], [-10.046, 0.916, 11.327], [-5.023, 0.458, 11.327], [0.0, 0.0, 11.327], [-15.597, -3.205, 11.327], [-10.574, -3.663, 11.327], [-13.658, -1.068, 11.327], [-8.636, -1.526, 11.327], [-3.613, -1.984, 11.327], [-8.107, 3.052, 11.327], [-14.187, -5.647, 11.327], [-9.164, -6.105, 11.327], [-8.063, -3.892, 9.815], [-12.557, 1.145, 9.815], [-7.534, 0.687, 9.815], [-2.511, 0.229, 9.815], [-18.108, -2.976, 9.815], [-13.086, -3.434, 9.815], [-16.17, -0.839, 9.815], [-11.147, -1.297, 9.815], [-6.124, -1.755, 9.815], [-10.618, 3.282, 9.815], [-5.596, 2.824, 9.815], [-11.676, -5.876, 9.815], [-10.574, -3.663, 8.354], [-5.552, -4.121, 8.354], [-10.046, 0.916, 8.354], [-5.023, 0.458, 8.354], [0.0, 0.0, 8.354], [-15.597, -3.205, 8.354], [-9.164, -6.105, 8.354], [-13.658, -1.068, 8.354], [-8.636, -1.526, 8.354], [-3.613, -1.984, 8.354], [-8.107, 3.052, 8.354], [-14.187, -5.647, 8.354], [-13.086, -3.434, 7.0], [-8.063, -3.892, 7.0], [-12.557, 1.145, 7.0], [-7.534, 0.687, 7.0], [-2.511, 0.229, 7.0], [-18.108, -2.976, 7.0], [-11.676, -5.876, 7.0], [-16.17, -0.839, 7.0], [-11.147, -1.297, 7.0], [-6.124, -1.755, 7.0], [-10.618, 3.282, 7.0], [-5.596, 2.824, 7.0]]}, "structure_after_dft": {"cell_A": [[-9.517, 5.495, 0.0], [-11.103, -8.242, 0.0], [0.0, 0.0, 26.666]], "symbols": ["Mo", "S", "S", "Mo", "S", "S", "Mo", "S", "S", "Mo", "S", "S", "Mo", "S", "S", "Mo", "S", "S", "Mo", "S", "S", "Mo", "S", "S", "Mo", "S", "S", "Mo", "S", "S", "Mo", "S", "S", "Mo", "S", "S", "Mo", "S", "S", "Mo", "S", "S", "Mo", "S", "S", "Mo", "S", "S", "Ti", "Ti", "Ti", "Ti", "Ti", "Ti", "Ti", "Ti", "Ti", "Ti", "Ti", "Ti", "Ti", "Ti", "Ti", "Ti", "Ti", "Ti", "Ti", "Ti", "Ti", "Ti", "Ti", "Ti", "Ti", "Ti", "Ti", "Ti", "Ti", "Ti", "Ti", "Ti", "Ti", "Ti", "Ti", "Ti", "Ti", "Ti", "Ti", "Ti", "Ti", "Ti", "Ti", "Ti", "Ti", "Ti", "Ti", "Ti", "Ti", "Ti", "Ti", "Ti", "Ti", "Ti", "Ti", "Ti", "Ti", "Ti", "Ti", "Ti", "Ti", "Ti", "Ti", "Ti", "Ti", "Ti", "Ti", "Ti", "Ti", "Ti", "Ti", "Ti"], "positions_A": [[-27.297, -2.476, 17.792], [-27.34, -0.693, 19.39], [-27.12, -0.644, 16.201], [-22.554, -5.157, 17.829], [-22.512, -3.427, 19.448], [-22.495, -3.295, 16.292], [-24.082, -2.485, 17.922], [-24.087, -0.698, 19.534], [-24.009, -0.595, 16.442], [-25.666, 0.271, 17.99], [-25.641, 2.128, 19.537], [-25.637, 2.148, 16.545], [-19.35, -5.257, 17.802], [-19.394, -3.497, 19.456], [-19.305, -3.313, 16.259], [-20.923, -2.462, 17.961], [-20.968, -0.746, 19.635], [-20.704, -0.448, 14.93], [-22.437, 0.227, 18.077], [-22.556, 2.031, 19.616], [-22.862, 2.146, 15.027], [-17.803, -2.478, 18.017], [-17.746, -0.634, 19.627], [-17.932, -0.559, 16.632], [-19.456, 0.35, 18.214], [-19.302, 2.229, 19.636], [-19.536, 2.007, 16.478], [-20.987, 2.922, 18.124], [-21.015, 4.964, 19.4], [-21.171, 4.582, 16.379], [-14.465, -2.472, 18.014], [-14.568, -0.608, 19.455], [-15.677, -0.929, 14.817], [-16.196, 0.348, 18.031], [-16.242, 2.199, 19.472], [-16.223, 2.064, 16.325], [-17.839, 3.075, 17.877], [-17.845, 4.955, 19.303], [-17.843, 4.975, 16.075], [-13.143, 0.293, 17.808], [-13.014, 2.107, 19.339], [-13.191, 1.36, 15.252], [-14.642, 2.978, 17.898], [-14.648, 4.841, 19.389], [-14.5, 4.659, 16.145], [-9.944, 0.31, 17.756], [-9.868, 2.107, 19.295], [-9.937, 2.248, 16.056], [-10.29, 0.348, 14.662], [-5.027, 0.982, 14.571], [-0.335, 0.0, 14.437], [-15.677, -3.252, 14.145], [-10.916, -3.635, 14.237], [-5.857, -4.14, 14.189], [-8.38, -2.407, 14.686], [-3.105, -1.854, 14.705], [-7.968, 3.041, 14.57], [-13.619, -5.621, 14.304], [-8.837, -5.912, 14.192], [-13.21, -1.026, 14.474], [-12.595, 1.204, 12.832], [-7.709, 0.648, 12.932], [-2.594, 0.192, 12.742], [-18.196, -2.995, 12.736], [-13.117, -3.391, 12.59], [-8.038, -3.886, 12.578], [-11.068, -1.296, 12.661], [-5.984, -1.678, 12.856], [-10.489, 3.242, 12.887], [-5.625, 2.819, 12.71], [-11.599, -5.941, 12.571], [-16.146, -0.871, 12.543], [-5.552, -4.121, 11.304], [-10.046, 0.916, 11.304], [-5.023, 0.458, 11.304], [0.0, 0.0, 11.304], [-15.597, -3.205, 11.304], [-10.574, -3.663, 11.304], [-13.658, -1.068, 11.304], [-8.636, -1.526, 11.304], [-3.613, -1.984, 11.304], [-8.107, 3.052, 11.304], [-14.187, -5.647, 11.304], [-9.164, -6.105, 11.304], [-8.063, -3.892, 9.84], [-12.557, 1.145, 9.84], [-7.534, 0.687, 9.84], [-2.511, 0.229, 9.84], [-18.108, -2.976, 9.84], [-13.086, -3.434, 9.84], [-16.17, -0.839, 9.84], [-11.147, -1.297, 9.84], [-6.124, -1.755, 9.84], [-10.618, 3.282, 9.84], [-5.596, 2.824, 9.84], [-11.676, -5.876, 9.84], [-10.574, -3.663, 8.4], [-5.552, -4.121, 8.4], [-10.046, 0.916, 8.4], [-5.023, 0.458, 8.4], [0.0, 0.0, 8.4], [-15.597, -3.205, 8.4], [-9.164, -6.105, 8.4], [-13.658, -1.068, 8.4], [-8.636, -1.526, 8.4], [-3.613, -1.984, 8.4], [-8.107, 3.052, 8.4], [-14.187, -5.647, 8.4], [-13.086, -3.434, 7.043], [-8.063, -3.892, 7.043], [-12.557, 1.145, 7.043], [-7.534, 0.687, 7.043], [-2.511, 0.229, 7.043], [-18.108, -2.976, 7.043], [-11.676, -5.876, 7.043], [-16.17, -0.839, 7.043], [-11.147, -1.297, 7.043], [-6.124, -1.755, 7.043], [-10.618, 3.282, 7.043], [-5.596, 2.824, 7.043]]}}, {"contact_thickness": "7 planes", "contact_strains": [0.0075, -0.0165], "area_A2": 139.44, "weight": 0.5, "values": {"electron_barrier_eV": 1.146, "hole_barrier_eV": 0.932, "work_function_of_slab_underside_eV": 3.293, "vacuum_level_change_on_adding_sheet_eV": 1.956, "rigid_work_of_separation_J_per_m2": 5.26, "spacing_between_outer_planes_A": 1.734}, "largest_force_eV_per_A": 0.014, "structure_from_learned_potential": {"cell_A": [[-9.517, 5.495, 0.0], [-11.103, -8.242, 0.0], [0.0, 0.0, 28.387]], "symbols": ["Mo", "S", "S", "Mo", "S", "S", "Mo", "S", "S", "Mo", "S", "S", "Mo", "S", "S", "Mo", "S", "S", "Mo", "S", "S", "Mo", "S", "S", "Mo", "S", "S", "Mo", "S", "S", "Mo", "S", "S", "Mo", "S", "S", "Mo", "S", "S", "Mo", "S", "S", "Mo", "S", "S", "Mo", "S", "S", "Ti", "Ti", "Ti", "Ti", "Ti", "Ti", "Ti", "Ti", "Ti", "Ti", "Ti", "Ti", "Ti", "Ti", "Ti", "Ti", "Ti", "Ti", "Ti", "Ti", "Ti", "Ti", "Ti", "Ti", "Ti", "Ti", "Ti", "Ti", "Ti", "Ti", "Ti", "Ti", "Ti", "Ti", "Ti", "Ti", "Ti", "Ti", "Ti", "Ti", "Ti", "Ti", "Ti", "Ti", "Ti", "Ti", "Ti", "Ti", "Ti", "Ti", "Ti", "Ti", "Ti", "Ti", "Ti", "Ti", "Ti", "Ti", "Ti", "Ti", "Ti", "Ti", "Ti", "Ti", "Ti", "Ti", "Ti", "Ti", "Ti", "Ti", "Ti", "Ti", "Ti", "Ti", "Ti", "Ti", "Ti", "Ti", "Ti", "Ti", "Ti", "Ti", "Ti", "Ti"], "positions_A": [[-18.821, -3.172, 19.679], [-18.838, -1.339, 21.244], [-18.729, -1.284, 18.181], [-14.132, -5.925, 19.527], [-14.138, -4.157, 21.124], [-14.148, -4.008, 17.84], [-15.697, -3.227, 19.614], [-15.675, -1.45, 21.212], [-15.766, -0.963, 16.603], [-17.202, -0.411, 19.785], [-17.269, 1.338, 21.373], [-17.848, 1.63, 16.486], [-10.89, -5.895, 19.662], [-10.998, -4.117, 21.27], [-10.843, -4.012, 18.204], [-12.56, -3.19, 19.652], [-12.466, -1.385, 21.244], [-12.547, -1.299, 18.165], [-14.109, -0.427, 19.796], [-14.063, 1.4, 21.33], [-14.3, 1.333, 18.218], [-9.306, -3.147, 19.883], [-9.308, -1.3, 21.387], [-9.138, -1.424, 18.257], [-10.832, -0.44, 19.711], [-10.935, 1.414, 21.226], [-10.86, 1.366, 18.132], [-12.551, 2.283, 19.649], [-12.459, 4.156, 21.143], [-12.529, 4.115, 18.047], [-6.206, -3.262, 19.86], [-6.093, -1.36, 21.278], [-5.774, -1.703, 16.532], [-7.719, -0.485, 19.85], [-7.729, 1.428, 21.217], [-7.904, 0.941, 16.544], [-9.332, 2.332, 19.721], [-9.349, 4.195, 21.197], [-9.179, 4.048, 18.018], [-4.582, -0.413, 19.684], [-4.524, 1.421, 21.178], [-4.692, 1.318, 18.002], [-6.146, 2.282, 19.679], [-6.138, 4.126, 21.195], [-6.232, 4.071, 18.001], [-1.357, -0.436, 19.565], [-1.453, 1.39, 21.08], [-1.312, 1.457, 17.88], [-10.208, 1.113, 15.724], [-5.531, 0.596, 15.872], [-0.969, -0.322, 16.298], [-15.988, -3.306, 16.119], [-10.598, -3.7, 15.688], [-5.956, -4.078, 15.97], [-8.159, -1.46, 15.945], [-3.481, -1.884, 15.67], [-7.695, 3.258, 15.981], [-14.079, -5.908, 16.263], [-8.63, -6.193, 15.91], [-13.461, -1.12, 15.811], [-12.622, 1.125, 14.23], [-7.608, 0.78, 14.122], [-2.653, 0.34, 14.275], [-18.143, -2.965, 14.193], [-13.208, -3.573, 14.374], [-8.089, -3.894, 14.093], [-11.096, -1.303, 14.245], [-6.063, -1.735, 14.107], [-10.597, 3.345, 14.195], [-5.414, 2.865, 14.28], [-11.496, -6.02, 14.47], [-16.044, -0.907, 14.173], [-5.552, -4.121, 12.795], [-10.046, 0.916, 12.795], [-5.023, 0.458, 12.795], [0.0, 0.0, 12.795], [-15.597, -3.205, 12.795], [-10.574, -3.663, 12.795], [-13.658, -1.068, 12.795], [-8.636, -1.526, 12.795], [-3.613, -1.984, 12.795], [-8.107, 3.052, 12.795], [-14.187, -5.647, 12.795], [-9.164, -6.105, 12.795], [-8.063, -3.892, 11.321], [-12.557, 1.145, 11.321], [-7.534, 0.687, 11.321], [-2.511, 0.229, 11.321], [-18.108, -2.976, 11.321], [-13.086, -3.434, 11.321], [-16.17, -0.839, 11.321], [-11.147, -1.297, 11.321], [-6.124, -1.755, 11.321], [-10.618, 3.282, 11.321], [-5.596, 2.824, 11.321], [-11.676, -5.876, 11.321], [-10.574, -3.663, 9.809], [-5.552, -4.121, 9.809], [-10.046, 0.916, 9.809], [-5.023, 0.458, 9.809], [0.0, 0.0, 9.809], [-15.597, -3.205, 9.809], [-9.164, -6.105, 9.809], [-13.658, -1.068, 9.809], [-8.636, -1.526, 9.809], [-3.613, -1.984, 9.809], [-8.107, 3.052, 9.809], [-14.187, -5.647, 9.809], [-13.086, -3.434, 8.35], [-8.063, -3.892, 8.35], [-12.557, 1.145, 8.35], [-7.534, 0.687, 8.35], [-2.511, 0.229, 8.35], [-18.108, -2.976, 8.35], [-11.676, -5.876, 8.35], [-16.17, -0.839, 8.35], [-11.147, -1.297, 8.35], [-6.124, -1.755, 8.35], [-10.618, 3.282, 8.35], [-5.596, 2.824, 8.35], [-15.597, -3.205, 7.0], [-10.574, -3.663, 7.0], [-5.552, -4.121, 7.0], [-10.046, 0.916, 7.0], [-5.023, 0.458, 7.0], [0.0, 0.0, 7.0], [-14.187, -5.647, 7.0], [-9.164, -6.105, 7.0], [-13.658, -1.068, 7.0], [-8.636, -1.526, 7.0], [-3.613, -1.984, 7.0], [-8.107, 3.052, 7.0]]}, "structure_after_dft": {"cell_A": [[-9.517, 5.495, 0.0], [-11.103, -8.242, 0.0], [0.0, 0.0, 28.387]], "symbols": ["Mo", "S", "S", "Mo", "S", "S", "Mo", "S", "S", "Mo", "S", "S", "Mo", "S", "S", "Mo", "S", "S", "Mo", "S", "S", "Mo", "S", "S", "Mo", "S", "S", "Mo", "S", "S", "Mo", "S", "S", "Mo", "S", "S", "Mo", "S", "S", "Mo", "S", "S", "Mo", "S", "S", "Mo", "S", "S", "Ti", "Ti", "Ti", "Ti", "Ti", "Ti", "Ti", "Ti", "Ti", "Ti", "Ti", "Ti", "Ti", "Ti", "Ti", "Ti", "Ti", "Ti", "Ti", "Ti", "Ti", "Ti", "Ti", "Ti", "Ti", "Ti", "Ti", "Ti", "Ti", "Ti", "Ti", "Ti", "Ti", "Ti", "Ti", "Ti", "Ti", "Ti", "Ti", "Ti", "Ti", "Ti", "Ti", "Ti", "Ti", "Ti", "Ti", "Ti", "Ti", "Ti", "Ti", "Ti", "Ti", "Ti", "Ti", "Ti", "Ti", "Ti", "Ti", "Ti", "Ti", "Ti", "Ti", "Ti", "Ti", "Ti", "Ti", "Ti", "Ti", "Ti", "Ti", "Ti", "Ti", "Ti", "Ti", "Ti", "Ti", "Ti", "Ti", "Ti", "Ti", "Ti", "Ti", "Ti"], "positions_A": [[-18.825, -3.158, 19.642], [-18.816, -1.307, 21.185], [-18.723, -1.257, 18.131], [-14.121, -5.934, 19.507], [-14.168, -4.146, 21.102], [-14.174, -3.998, 17.878], [-15.732, -3.201, 19.597], [-15.726, -1.433, 21.223], [-15.687, -1.0, 16.53], [-17.164, -0.363, 19.712], [-17.278, 1.37, 21.34], [-17.918, 1.651, 16.456], [-10.912, -5.889, 19.629], [-11.002, -4.09, 21.229], [-10.867, -3.995, 18.18], [-12.588, -3.165, 19.638], [-12.536, -1.36, 21.231], [-12.613, -1.276, 18.148], [-14.192, -0.392, 19.787], [-14.087, 1.428, 21.317], [-14.301, 1.36, 18.181], [-9.3, -3.131, 19.832], [-9.353, -1.309, 21.362], [-9.206, -1.383, 18.218], [-10.9, -0.431, 19.696], [-10.92, 1.439, 21.201], [-10.875, 1.367, 18.116], [-12.544, 2.302, 19.64], [-12.472, 4.193, 21.126], [-12.56, 4.126, 18.058], [-6.204, -3.216, 19.831], [-6.138, -1.344, 21.316], [-5.721, -1.694, 16.47], [-7.755, -0.492, 19.834], [-7.735, 1.398, 21.264], [-7.958, 0.976, 16.483], [-9.28, 2.284, 19.685], [-9.349, 4.164, 21.147], [-9.181, 4.03, 17.995], [-4.64, -0.436, 19.688], [-4.541, 1.417, 21.149], [-4.731, 1.311, 18.027], [-6.196, 2.256, 19.679], [-6.158, 4.117, 21.173], [-6.243, 4.062, 18.009], [-1.365, -0.418, 19.536], [-1.44, 1.398, 21.071], [-1.319, 1.47, 17.867], [-10.316, 1.028, 15.711], [-5.54, 0.63, 15.886], [-0.994, -0.313, 16.285], [-16.023, -3.336, 16.097], [-10.696, -3.677, 15.68], [-6.03, -4.092, 16.055], [-8.103, -1.455, 16.035], [-3.432, -1.961, 15.701], [-7.751, 3.312, 15.933], [-14.126, -5.862, 16.251], [-8.605, -6.172, 15.863], [-13.346, -1.061, 15.753], [-12.603, 1.146, 14.175], [-7.621, 0.765, 14.11], [-2.683, 0.325, 14.285], [-18.129, -2.932, 14.178], [-13.148, -3.55, 14.296], [-8.115, -3.867, 14.092], [-11.096, -1.317, 14.206], [-6.052, -1.744, 14.099], [-10.598, 3.342, 14.211], [-5.491, 2.862, 14.242], [-11.512, -6.024, 14.435], [-16.034, -0.915, 14.152], [-5.552, -4.121, 12.772], [-10.046, 0.916, 12.772], [-5.023, 0.458, 12.772], [0.0, 0.0, 12.772], [-15.597, -3.205, 12.772], [-10.574, -3.663, 12.772], [-13.658, -1.068, 12.772], [-8.636, -1.526, 12.772], [-3.613, -1.984, 12.772], [-8.107, 3.052, 12.772], [-14.187, -5.647, 12.772], [-9.164, -6.105, 12.772], [-8.063, -3.892, 11.307], [-12.557, 1.145, 11.307], [-7.534, 0.687, 11.307], [-2.511, 0.229, 11.307], [-18.108, -2.976, 11.307], [-13.086, -3.434, 11.307], [-16.17, -0.839, 11.307], [-11.147, -1.297, 11.307], [-6.124, -1.755, 11.307], [-10.618, 3.282, 11.307], [-5.596, 2.824, 11.307], [-11.676, -5.876, 11.307], [-10.574, -3.663, 9.854], [-5.552, -4.121, 9.854], [-10.046, 0.916, 9.854], [-5.023, 0.458, 9.854], [0.0, 0.0, 9.854], [-15.597, -3.205, 9.854], [-9.164, -6.105, 9.854], [-13.658, -1.068, 9.854], [-8.636, -1.526, 9.854], [-3.613, -1.984, 9.854], [-8.107, 3.052, 9.854], [-14.187, -5.647, 9.854], [-13.086, -3.434, 8.405], [-8.063, -3.892, 8.405], [-12.557, 1.145, 8.405], [-7.534, 0.687, 8.405], [-2.511, 0.229, 8.405], [-18.108, -2.976, 8.405], [-11.676, -5.876, 8.405], [-16.17, -0.839, 8.405], [-11.147, -1.297, 8.405], [-6.124, -1.755, 8.405], [-10.618, 3.282, 8.405], [-5.596, 2.824, 8.405], [-15.597, -3.205, 7.045], [-10.574, -3.663, 7.045], [-5.552, -4.121, 7.045], [-10.046, 0.916, 7.045], [-5.023, 0.458, 7.045], [0.0, 0.0, 7.045], [-14.187, -5.647, 7.045], [-9.164, -6.105, 7.045], [-13.658, -1.068, 7.045], [-8.636, -1.526, 7.045], [-3.613, -1.984, 7.045], [-8.107, 3.052, 7.045]]}}], "notes_on_the_results": {"notes": ["in the first cell, the contact's top atoms have rearranged, by up to 0.83 Å over the learned potential's relaxation and DFT's, while the slab's underside was held flat, so the barriers and the step in the vacuum level include any change that this makes in the contact", "in the first cell, the atoms of the sheet's lowest plane lie from 0.39 to 2.20 Å over the contact's top plane, and the barriers are means over places that differ by up to 0.61 eV", "in the second cell, the contact's top atoms have rearranged, by up to 0.69 Å over the learned potential's relaxation and DFT's, while the slab's underside was held flat, so the barriers and the step in the vacuum level include any change that this makes in the contact", "in the second cell, the atoms of the sheet's lowest plane lie from 0.52 to 2.28 Å over the contact's top plane, and the barriers are means over places that differ by up to 0.70 eV", "a bond in the sheet has changed by over 10%, so the barriers only say where the free sheet's edges would lie"]}, "run_times": ["starting structure from the learned potential PET-MAD, 2 runs (120 to 132 atoms): 144 to 197 s each on 16 vCPUs (AMD EPYC).", "r²SCAN+rVV10 relaxation in our DFT code, 2 runs (120 to 132 atoms): 817 to 996 s each on 60 vCPUs (AMD EPYC).", "r²SCAN+rVV10 single point in our DFT code, 2 runs (120 to 132 atoms): 270 to 325 s each on 60 vCPUs (AMD EPYC, Intel Xeon).", "r²SCAN+rVV10 single points on the whole and its two parts in our DFT code, 2 runs (120 to 132 atoms): 249 to 288 s each on 60 vCPUs (AMD EPYC)."]}